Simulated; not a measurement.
{"formula": "IrP2", "space_group": "P2_1/c", "property": "point defect", "of": {"defect": "Si on P's site", "site": ["P", "4e", 0.3422, 0.6183, 0.1298]}, "method": {"name": "HSE06 supercell at one k-point, with the atoms held where r²SCAN left them after a search in PBEsol, and corrected for its size", "program": "VASP 6.6.1, with our DFT code for the band gap and the permittivities, and pydefect 0.10.1 for the correction"}, "notes": ["Charges from +1 to −1 were calculated, in a supercell of 72 atoms whose images lie 11.0 Å apart. There, at one mean-value k-point, away from Γ, VASP relaxed nine defect structures with PBEsol, and then, with r²SCAN, the best at each charge that the defect held. A relaxation stops, often at its first step in the second functional, once it is predicted to gain under 4 meV more in the first or 8 meV in the second, and that gain is counted. One that runs out of steps may have up to 50 meV left. The size correction (after Kumagai and Oba) uses a static permittivity of 20 to 22 by axis. Of two sites it is on the one that is lowest at a charge of −1, by 0.01 eV in PBEsol. Its other charges were started only there, and on another site its levels may differ.", "This method can miss carriers that trap themselves on low-spin Co in its oxides, so it may miss one on Ir here, and a shallow level may in truth be deep.", "Only the nearest neighbours are listed, so longer bonds may be left out.", "A shallow level's depth isn't the hybrid's own, since the model takes its mass and permittivity from the study in r²SCAN."], "caution": "Some of these results are doubtful; see the notes after them.", "structure": {"cell": {"a": 5.771, "b": 5.806, "c": 5.87, "beta": 111.32}, "sites": [["Ir", "4e", 0.2278, 0.0011, 0.2085], ["P", "4e", 0.1654, 0.1235, 0.8119], ["P", "4e", 0.3422, 0.6183, 0.1298]], "relaxed_in": "r²SCAN", "starting_structure": "a calculated one from the Materials Project"}, "values": {"host_band_gap_eV": 1.17, "stable_charges": [0, -1], "transition_levels": [{"charges": "0/-1", "above_valence_band_eV": 0.02, "below_conduction_band_eV": 1.15, "kind": "shallow acceptor"}]}, "ground_state": {"method": "r²SCAN", "program": "our DFT code", "energy_above_hull_meV_per_atom": 0, "magnetic_order": "none"}, "notes_on_the_results": {"notes": ["VASP then ran HSE06 on two of the defect's structures and on the perfect cell, with the atoms held. Those are the states that were stable in r²SCAN or might become so, and the hybrid hasn't tested any other charge. The valence-band top is the perfect cell's highest level, moved by r²SCAN's step from its k-point to the true top, and the gap of 1.2 eV is HSE06's by our DFT code. These values leave out spin–orbit coupling, which hardly changes the ground state's gap.", "As the Fermi level rises through the gap, the defect's charge goes from 0 to −1. (0/−1) is shallow: no deeper state of its hole was found, and a hydrogen-like model with a calculated band mass of 0.47 free-electron masses binds it by roughly 0.016 eV. No positive state was found to be stable in the gap.", "Counting from the valence-band top, the study from r²SCAN's energies, in the same gap, has (0/−1) shallow, about 0.016 eV from the valence-band top by a hydrogen-like model.", "At a charge of −1, it has 1 P at 2.26 Å and 3 Ir at 2.43 to 2.46 Å, where P had 1 P at 2.22 Å and 3 Ir at 2.41 Å.", "In HSE06 some of the charge is in a band at a charge of 0, so that state is left out.", "These further numbers aren't settled. A state at a charge of 0 isn't counted, since some of the charge is in a band. If it is counted, then by HSE06's own states, at 0 and −1, (0/−1) lies 0.17 eV above the valence-band top. The energy of so spread a hole depends on the cell. At its one k-point, the perfect crystal's highest filled level lies 0.18 eV below the valence-band top, and the hole gains up to 0.12 eV by exchange with itself.", "The remaining notes are on the crystal's structure and ground state.", "At its size, the gap in r²SCAN is typically 20 to 40% too narrow, by our tests, and can be under half the real one."], "on_the_method": {"known_error": "Only two deep acceptors' levels were checked, which were 0.06 and 0.13 eV deeper than measured."}}, "run_times": {"this_property": ["Our DFT code, r²SCAN single point (12 atoms, 48 k-points): 7 s on 4 vCPUs (AMD EPYC).", "Our DFT code, HSE06 single point with band energies (12 atoms, 80 k-points, bands at 5 k-points): 1.7 min on 16 vCPUs (AMD EPYC).", "Our DFT code, r²SCAN single point with band energies (12 atoms, 96 k-points, bands at 4 k-points): 13 s on 4 vCPUs (AMD EPYC).", "Our DFT code, r²SCAN DFPT Γ-point phonons, permittivity and Born charges with their ground state (12 atoms, 80 k-points, further k-points of its own for the field's response): 34 s on 16 vCPUs (AMD EPYC).", "pydefect, finite-size charge corrections, 9 runs: 2 to 3 s each on 4 vCPUs (AMD EPYC), summing to 19 s.", "Its runs, timed or not, include those on the perfect crystal, and the semilocal search for the defect's structures."]}}